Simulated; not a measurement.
{"material": "CdI₂-type ZnBr₂ on ZrSe₂, parallel", "series": ["One layer on ZrSe₂, parallel, on a common lattice: the upper layer changes", "CdI₂-type ZnBr₂ on one layer, parallel, on a common lattice: the lower layer changes"], "method": "Plane-wave PAW DFT in VASP, with static nuclei and a dipole correction, for a free-standing stack. It's relaxed in r²SCAN+rVV10 at 480 eV and 12×12 k-points, and again in each of rev-vdW-DF2, optB86b-vdW and LDA, on that method's own lattice. The layers are strained to one lattice, at which their tensions cancel, so there is no moiré. HSE06-D3(BJ) gives single points on the r²SCAN+rVV10 structures, at 350 eV and 9×9 k-points. Levels are generalised Kohn–Sham ones, on the mesh and the lines of symmetry, or for HSE06 on its mesh and at the main method's edges and valleys. Spin–orbit coupling is left out unless it's named, and starts with spin were tried in r²SCAN+rVV10. Each layer's type of structure is assumed, and it may never have been made in that form. The whole upper layer is shifted along the cell's long diagonal, and at each shift only its mean place in the plane is held. Each stacking keeps its symmetry, which in the hollows is threefold. Barriers and stresses are read from a Fourier series through those energies and slopes. Real bilayers switch by moving their walls, so the barrier gives no coercive field. The FFT grids are set by hand, so that compared runs share them, and VASP warns wherever one is under its accurate size.", "definitions": "In the eclipsed stacking the facing anions lie over each other, and the hollow ones are a third and two thirds of the cell's long diagonal from it. A stacking's letters are its planes' sites from the bottom, with capitals for the anions and a space between layers. Two layers are parallel if the sites run the same way from the first plane of each to its second. The binding energy is against the layers alone on the same lattice, per area of one interface, and a spacing is between the facing planes of atoms. The potential's step is the electrostatic potential in the vacuum above less that below, and so is positive where the dipole points up. An electron's vacuum level is that much higher below than above. The polarisation is the dipole per area, which is ε₀ times the step. The moved electrons are those that cross the middle of a gap as the layers are put together.", "known_errors": ["Against measurements, r²SCAN+rVV10's mean absolute error, as a share of their mean, is 16% for the steps of BN's and four dichalcogenides' parallel stacks of 2 to 6 layers (chiefly Wang et al., arXiv:2108.07659, and Cao et al., arXiv:2407.20303; 14 values, mostly too low; 18% in changes between like cases, with 13 of 16 the right way; mark met); 2.8% for a BN bilayer's steps up to 1.7 GPa (arXiv:2609.30491; 5 values, mostly too high; 13% in changes between like cases, with 10 of 10 the right way; mark met); 6% for the splittings at K between the layers of WSe₂ (2 values; 36% in changes between like cases, with 1 of 1 the right way; mark met); 7% for bilayers' shear modes (10 values, mostly too low; 29% in changes between like cases, with 4 of 4 the right way; mark met); 6% for their breathing modes (7 values, mostly too low; 48% in changes between like cases, with 5 of 5 the right way; mark met); 51% for a shear wall's width in WS₂ (Weston et al., arXiv:1911.12664, who don't define it; 1 value, too high; mark missed); 0.3% for hexagonal layers' lattice constants, against their bulk crystals' (11 values, mostly too high; 2.2% in changes between like cases, with 53 of 53 the right way; mark met); 1.6% for the distances between layers' middles, against their bulk crystals' (13 values, mostly too high; 3.4% in changes between like cases, with 67 of 67 the right way; mark met). The marks are our own, and were set beforehand.", "Barriers and binding energies weren't checked against measurements. In an early sample of these bilayers, the bridge's energy differs from the RPA's by 6% (40 cases, and 30% at worst) in r²SCAN+rVV10, and by 77% (40 cases, mostly above, and 124% at worst) in HSE06-D3(BJ). Neither the RPA nor HSE06-D3(BJ) has its own spacings, on which that energy depends steeply.", "The LDA has no long-range dispersion. Its binding energies in an early sample of bilayers differ from r²SCAN+rVV10's by 34% (144 cases, mostly below, and 50% at worst).", "In an early sample, Quantum ESPRESSO differs from VASP by 7% (47 cases, mostly below, and at worst −9.9 against +1.9 mV) in the step, and 11% (56 cases, mostly below, and 18% at worst) in the bridge's energy. Each such percentage is the sum of the differences' sizes over the sum of the values'. A later case can differ by more than the sample's worst.", "A Janus layer's own step differs between the codes through Quantum ESPRESSO's potentials, which were made for PBE. In one MoSSe layer its step is 11% under VASP's with PseudoDojo's and 5% over with SG15's, while harder potentials move VASP's by under 2%.", "Band edges and gaps weren't checked against measurements. These methods' gaps, HSE06's included, are usually under a free layer's quasiparticle gap."], "doubts": ["Some of these results are doubtful; see the notes after them."], "layers_from_the_bottom": [{"layer": "ZrSe₂", "structure": "octahedral (T)", "r²SCAN+rVV10": {"own_lattice_constant_A": 3.791, "strain_percent": -0.73, "size_of_its_own_step_V": 0.0}}, {"layer": "CdI₂-type ZnBr₂", "structure": "octahedral (T)", "r²SCAN+rVV10": {"own_lattice_constant_A": 3.724, "strain_percent": 1.07, "size_of_its_own_step_V": 0.0}}], "symmetry": "The two hollow stackings aren't related by symmetry, so they can differ in energy, and their dipoles needn't be opposite.", "lattice_constant_A": {"r²SCAN+rVV10": 3.764, "rev-vdW-DF2": 3.759, "optB86b-vdW": 3.751, "LDA": 3.685}, "binding_energy_in_the_lower_hollow_meV_per_A2": {"r²SCAN+rVV10": 14.68, "LDA": 10.3}, "stackings": {"first hollow": {"sites": "AbC AbC", "spacing_A": {"r²SCAN+rVV10": 3.187, "rev-vdW-DF2": 3.118, "optB86b-vdW": 3.123, "LDA": 2.98}, "potential's_step_mV": {"r²SCAN+rVV10": 102.6, "rev-vdW-DF2": 113.5, "optB86b-vdW": 115.5, "LDA": 157.6, "HSE06-D3(BJ)": 80.1}, "upward_force_left_on_the_upper_layer_eV_per_A_per_cell": {"HSE06-D3(BJ)": -0.077}, "electrons_moved_up_1e12_per_cm2": {"r²SCAN+rVV10": [-2.46]}, "shear_mode_of_rigid_layers_per_cm": {"r²SCAN+rVV10": 15.2, "optB86b-vdW": 15.8, "LDA": 17.0}, "breathing_mode_of_rigid_layers_per_cm": {"r²SCAN+rVV10": 29.8, "rev-vdW-DF2": 30.4, "optB86b-vdW": 30.4, "LDA": 32.3}, "gap_eV": {"r²SCAN+rVV10": 0.74, "LDA": 0.153, "HSE06": 1.092}, "valence_and_conduction_edges_against_the_vacuum_above_eV": {"r²SCAN+rVV10": [-5.833, -5.092], "LDA": [-5.459, -5.306], "HSE06": [-6.044, -4.952]}, "their_places": {"r²SCAN+rVV10": ["Γ, with 100% and 0% on the layers from the bottom", "M, with 99% and 1% on the layers from the bottom"], "rev-vdW-DF2 with spin–orbit coupling": ["Γ, with 100% and 0% on the layers from the bottom", "M, with 99% and 1% on the layers from the bottom"], "HSE06": ["Γ, with 100% and 0% on the layers from the bottom", "M, with 99% and 1% on the layers from the bottom"]}}, "second hollow": {"sites": "AbC BcA", "energy_over_the_first_hollow_meV_per_cell": {"r²SCAN+rVV10": 9.81, "LDA": 17.9, "HSE06-D3(BJ)": 16.09}, "spacing_A": {"r²SCAN+rVV10": 3.264, "rev-vdW-DF2": 3.214, "optB86b-vdW": 3.214, "LDA": 3.099}, "potential's_step_mV": {"r²SCAN+rVV10": 55.7, "rev-vdW-DF2": 60.6, "optB86b-vdW": 61.7, "LDA": 74.8, "HSE06-D3(BJ)": 40.9}, "upward_force_left_on_the_upper_layer_eV_per_A_per_cell": {"HSE06-D3(BJ)": -0.072}, "electrons_moved_up_1e12_per_cm2": {"r²SCAN+rVV10": [-1.45]}, "shear_mode_of_rigid_layers_per_cm": {"r²SCAN+rVV10": 12.2, "optB86b-vdW": 12.0, "LDA": 11.6}, "breathing_mode_of_rigid_layers_per_cm": {"r²SCAN+rVV10": 29.4, "rev-vdW-DF2": 29.7, "optB86b-vdW": 29.8, "LDA": 30.5}, "gap_eV": {"r²SCAN+rVV10": 0.733, "LDA": 0.144, "HSE06": 1.087}, "valence_and_conduction_edges_against_the_vacuum_above_eV": {"r²SCAN+rVV10": [-5.868, -5.134], "LDA": [-5.519, -5.375], "HSE06": [-6.072, -4.985]}, "their_places": {"r²SCAN+rVV10": ["Γ, with 100% and 0% on the layers from the bottom", "M, with 100% and 0% on the layers from the bottom"], "rev-vdW-DF2 with spin–orbit coupling": ["Γ, with 100% and 0% on the layers from the bottom", "M, with 99% and 1% on the layers from the bottom"], "HSE06": ["Γ, with 100% and 0% on the layers from the bottom", "M, with 100% and 0% on the layers from the bottom"]}}, "bridge": {"sites": "midway between the hollows", "energy_over_the_first_hollow_meV_per_cell": {"r²SCAN+rVV10": 17.24, "LDA": 21.54, "HSE06-D3(BJ)": 25.83}, "spacing_A": {"r²SCAN+rVV10": 3.322, "LDA": 3.14}, "potential's_step_mV": {"r²SCAN+rVV10": 89.2, "LDA": 137.2, "HSE06-D3(BJ)": 69.4}, "upward_force_left_on_the_upper_layer_eV_per_A_per_cell": {"HSE06-D3(BJ)": -0.073}}, "eclipsed": {"sites": "AbC CaB", "energy_over_the_first_hollow_meV_per_cell": {"r²SCAN+rVV10": 66.74, "LDA": 62.78, "HSE06-D3(BJ)": 98.54}, "spacing_A": {"r²SCAN+rVV10": 3.799, "rev-vdW-DF2": 3.721, "optB86b-vdW": 3.716, "LDA": 3.633}, "potential's_step_mV": {"r²SCAN+rVV10": 105.4, "rev-vdW-DF2": 137.6, "optB86b-vdW": 139.2, "LDA": 177.9, "HSE06-D3(BJ)": 84.7}, "upward_force_left_on_the_upper_layer_eV_per_A_per_cell": {"HSE06-D3(BJ)": -0.067}}}, "sliding_between_the_hollows": {"change_in_the_step_from_the_first_to_the_second_mV": {"r²SCAN+rVV10": -46.9, "rev-vdW-DF2": -52.9, "optB86b-vdW": -53.7, "LDA": -82.8, "HSE06-D3(BJ)": -39.2}, "half_the_change_in_polarisation_pC_per_m": {"r²SCAN+rVV10": 0.208, "rev-vdW-DF2": 0.234, "optB86b-vdW": 0.238, "LDA": 0.366, "HSE06-D3(BJ)": 0.173}, "methods_agree_on_that_change's_sign": "yes", "methods_agree_on_the_lower_hollow": "yes", "barrier_from_the_lower_hollow_meV_per_cell": {"r²SCAN+rVV10": 17.71, "LDA": 22.94}, "barrier_from_the_lower_hollow_meV_per_A2": {"r²SCAN+rVV10": 1.443, "LDA": 1.95}, "barrier_from_the_higher_hollow_meV_per_cell": {"r²SCAN+rVV10": 7.9, "LDA": 5.04}, "largest_shear_stress_out_of_the_lower_hollow_MPa": {"r²SCAN+rVV10": 302.0, "LDA": 388.0}}, "r²SCAN+rVV10_along_the_long_diagonal": {"shift_from_the_eclipsed_stacking_A": [0.0, 1.086, 2.173, 2.716, 3.259, 3.803, 4.346, 5.432], "energy_meV_per_cell": [66.74, 42.02, 0.0, 8.67, 17.24, 14.98, 9.81, 43.54], "spacing_A": [3.799, 3.54, 3.187, 3.254, 3.322, 3.309, 3.264, 3.558], "potential's_step_mV": [105.4, 112.8, 102.6, 103.2, 89.2, 68.8, 55.7, 99.3]}, "r²SCAN+rVV10_structure_in_the_first_hollow": {"cell_A": [[3.2595, -1.8819, 0.0], [3.2595, 1.8819, 0.0], [0.0, 0.0, 24.0]], "fractional_positions": {"Se": "0.0000 0.0000 0.3067; 0.6667 0.6667 0.4384", "Zr": "0.3333 0.3333 0.3726", "Br": "0.0000 0.0000 0.5712; 0.6667 0.6667 0.6933", "Zn": "0.3333 0.3333 0.6322"}}, "notes_on_the_results": {"doubts": ["In LDA the gap in the second hollow is under 0.15 eV, or closed (bands that overlap can show as a negative gap, or as a small positive one). So small a gap is rough, since the k-mesh and the smearing can move it by a few hundredths of an eV or more.", "In r²SCAN+rVV10 a smooth curve misses the calculated energies or slopes by over 5% of the barrier, so what is read from that curve is rough. r²SCAN+rVV10's curve is instead drawn through its energies alone, since its forces can ripple across the FFT grid."]}, "run_times": ["r²SCAN+rVV10 relaxation in VASP, 12 runs (3 atoms): 80 to 543 s each on 8 vCPUs (AMD EPYC, Intel Xeon).", "r²SCAN+rVV10 relaxation in VASP, 8 runs (6 atoms): 206 to 1,664 s each on 16 vCPUs (AMD EPYC, Intel Xeon).", "r²SCAN+rVV10 single point and bands in VASP, 2 runs (6 atoms): 277 to 291 s each on 16 vCPUs (AMD EPYC, Intel Xeon).", "r²SCAN+rVV10 single points in VASP, 2 runs (6 atoms): 628 to 969 s each on 16 vCPUs (AMD EPYC, Intel Xeon).", "rev-vdW-DF2 relaxation in VASP, 13 runs (3 to 6 atoms): 61 to 364 s each on 8 vCPUs (AMD EPYC, Intel Xeon).", "rev-vdW-DF2 relaxation in VASP, 5 runs (6 atoms): 245 to 496 s each on 16 vCPUs (AMD EPYC).", "rev-vdW-DF2 single point and bands in VASP, 2 runs (6 atoms): 172 s each on 16 vCPUs (AMD EPYC).", "rev-vdW-DF2 single point and bands with spin–orbit coupling in VASP, 2 runs (6 atoms): 417 to 540 s each on 32 vCPUs (AMD EPYC).", "rev-vdW-DF2 single points in VASP, 2 runs (6 atoms): 546 to 676 s each on 8 vCPUs (AMD EPYC).", "optB86b-vdW relaxation in VASP, 13 runs (3 to 6 atoms): 51 to 437 s each on 8 vCPUs (AMD EPYC, Intel Xeon).", "optB86b-vdW relaxation in VASP, 5 runs (6 atoms): 195 to 420 s each on 16 vCPUs (AMD EPYC).", "optB86b-vdW single point and bands in VASP, 2 runs (6 atoms): 119 to 172 s each on 16 vCPUs (AMD EPYC).", "optB86b-vdW single points in VASP, 2 runs (6 atoms): 417 to 527 s each on 8 vCPUs (Intel Xeon).", "LDA relaxation in VASP, 13 runs (3 to 6 atoms): 21 to 444 s each on 8 vCPUs (AMD EPYC, Intel Xeon).", "LDA relaxation in VASP, 5 runs (6 atoms): 468 to 580 s each on 16 vCPUs (AMD EPYC).", "LDA single point and bands in VASP, 2 runs (6 atoms): 109 to 326 s each on 16 vCPUs (AMD EPYC).", "LDA single points in VASP, 2 runs (6 atoms): 327 to 364 s each on 8 vCPUs (AMD EPYC).", "HSE06-D3(BJ) single point in VASP, 4 runs (6 atoms): 766 to 1,342 s each on 32 vCPUs (AMD EPYC).", "r²SCAN+rVV10 single points with spin in VASP, 2 runs (6 atoms): 422 to 440 s each on 16 vCPUs (AMD EPYC).", "r²SCAN+rVV10 single points of the layers, together and alone, in VASP, 2 runs (6 atoms): 270 to 297 s each on 16 vCPUs (AMD EPYC).", "r²SCAN+rVV10 relaxation in VASP (6 atoms): 441 s on 32 vCPUs (AMD EPYC)."]}